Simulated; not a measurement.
{"formula": "Ti3O5", "space_group": "P1", "property": "electric field gradients and quadrupole couplings", "method": {"name": "r²SCAN+U (U = 1.4 eV on Ti)", "program": "dft", "known_error": "In our tests on 74 crystals, none a known magnet or with a U, 83 quadrupole couplings lay typically 10% from the measured ones, but small ones can be far off, and in four salts with nearly degenerate d orbitals Fe's Mössbauer splittings were mostly 1.6 to 3 times too large."}, "notes": ["The gradients are for atoms at rest. Vzz is the tensor's principal value of largest size. A coupling is the size of eQVzz/h, for the isotope's tabulated quadrupole moment Q (Stone, IAEA, INDC(NDS)-0833, 2021). A site's number counts its element's sites in the structure's order.", "The gradients are those of the magnetic state, whose order, uneven filling of the orbitals or slight distortion can give a site a gradient or an asymmetry that the structure's symmetry forbids. Where it makes a site's atoms differ, the largest is given. An NQR line leaves out the hyperfine field of that order, which would split it.", "The remaining notes are on the crystal's structure and ground state.", "r²SCAN+U can choose the wrong magnetic order, or give one to a crystal that really has none.", "A U can give moments to a compound with one d electron that really has none, as it does the metal SrVO₃, and VO₂, whose ions really pair.", "With a U, an order of the d orbitals can distort a crystal far more than it really does."], "caution": "Some of these results are doubtful; see the notes after them.", "structure": {"cell": {"a": 3.82, "b": 5.309, "c": 9.997, "alpha": 90.74, "beta": 90.08, "gamma": 110.86}, "sites": [["Ti", "1a", 0, 0, 0], ["Ti", "1a", 0.0022, 0.006, 0.3739], ["Ti", "1a", 0.2737, 0.5471, 0.8732], ["Ti", "1a", 0.2776, 0.5465, 0.4974], ["Ti", "1a", 0.3276, 0.659, 0.1865], ["Ti", "1a", 0.9414, 0.8871, 0.6855], ["O", "1a", 0.0745, 0.1655, 0.5519], ["O", "1a", 0.0943, 0.1901, 0.8189], ["O", "1a", 0.1799, 0.3534, 0.3154], ["O", "1a", 0.1875, 0.3722, 0.0502], ["O", "1a", 0.3646, 0.733, 0.6936], ["O", "1a", 0.4377, 0.8744, 0.0079], ["O", "1a", 0.4532, 0.9068, 0.3669], ["O", "1a", 0.825, 0.6502, 0.5013], ["O", "1a", 0.8248, 0.6502, 0.865], ["O", "1a", 0.9045, 0.8129, 0.1926]], "relaxed_in": "r²SCAN+U (U = 1.4 eV on Ti)", "starting_structure": "a calculated one from the Materials Project"}, "values": {"sites": {"Ti1": {"Vzz_1e21_V_per_m2": 7.11, "asymmetry": 0.49, "Vzz_axis": "at 25° to its shortest bond (to O)", "isotope": "49Ti", "quadrupole_coupling_size_MHz": 42.5, "highest_NQR_line_MHz": 8.87}, "Ti2": {"Vzz_1e21_V_per_m2": 0.88, "asymmetry": 0.97, "Vzz_axis": "at 43° to its shortest bond (to O)", "isotope": "49Ti", "quadrupole_coupling_size_MHz": 5.25, "highest_NQR_line_MHz": 1.01}, "Ti3": {"Vzz_1e21_V_per_m2": -1.8, "asymmetry": 0.48, "Vzz_axis": "towards a neighbouring O", "isotope": "49Ti", "quadrupole_coupling_size_MHz": 10.8, "highest_NQR_line_MHz": 2.25}, "Ti4": {"Vzz_1e21_V_per_m2": 5.31, "asymmetry": 0.2, "Vzz_axis": "at 19° to its shortest bond (to O)", "isotope": "49Ti", "quadrupole_coupling_size_MHz": 31.7, "highest_NQR_line_MHz": 6.77}, "Ti5": {"Vzz_1e21_V_per_m2": 8.41, "asymmetry": 0.52, "Vzz_axis": "at 34° to its shortest bond (to O)", "isotope": "49Ti", "quadrupole_coupling_size_MHz": 50.2, "highest_NQR_line_MHz": 10.5}, "Ti6": {"Vzz_1e21_V_per_m2": 7.82, "asymmetry": 0.43, "Vzz_axis": "at 38° to its shortest bond (to O)", "isotope": "49Ti", "quadrupole_coupling_size_MHz": 46.7, "highest_NQR_line_MHz": 9.82}, "O1": {"Vzz_1e21_V_per_m2": -0.66, "asymmetry": 0.3, "isotope": "17O", "quadrupole_coupling_size_MHz": 0.409, "highest_NQR_line_MHz": 0.121}, "O2": {"Vzz_1e21_V_per_m2": 1.3, "asymmetry": 0.95, "isotope": "17O", "quadrupole_coupling_size_MHz": 0.807, "highest_NQR_line_MHz": 0.215}, "O3": {"Vzz_1e21_V_per_m2": 0.8, "asymmetry": 0.69, "isotope": "17O", "quadrupole_coupling_size_MHz": 0.495, "highest_NQR_line_MHz": 0.138}, "O4": {"Vzz_1e21_V_per_m2": -0.98, "asymmetry": 0.46, "isotope": "17O", "quadrupole_coupling_size_MHz": 0.609, "highest_NQR_line_MHz": 0.176}, "O5": {"Vzz_1e21_V_per_m2": 1.06, "asymmetry": 0.14, "isotope": "17O", "quadrupole_coupling_size_MHz": 0.657, "highest_NQR_line_MHz": 0.197}, "O6": {"Vzz_1e21_V_per_m2": -1.38, "asymmetry": 0.35, "isotope": "17O", "quadrupole_coupling_size_MHz": 0.852, "highest_NQR_line_MHz": 0.25}, "O7": {"Vzz_1e21_V_per_m2": 2.02, "asymmetry": 0.48, "isotope": "17O", "quadrupole_coupling_size_MHz": 1.25, "highest_NQR_line_MHz": 0.36}, "O8": {"Vzz_1e21_V_per_m2": -0.67, "asymmetry": 0.73, "isotope": "17O", "quadrupole_coupling_size_MHz": 0.414, "highest_NQR_line_MHz": 0.115}, "O9": {"Vzz_1e21_V_per_m2": 1.47, "asymmetry": 0.16, "isotope": "17O", "quadrupole_coupling_size_MHz": 0.912, "highest_NQR_line_MHz": 0.272}, "O10": {"Vzz_1e21_V_per_m2": -0.78, "asymmetry": 0.45, "isotope": "17O", "quadrupole_coupling_size_MHz": 0.485, "highest_NQR_line_MHz": 0.14}}}, "ground_state": {"method": "r²SCAN+U", "program": "dft", "energy_above_hull_meV_per_atom": 0, "magnetic_order": "antiferromagnetic"}, "notes_on_the_results": {"notes": ["Where the asymmetry is near 1, Vzz's sign and axis say little.", "The remaining notes are on the crystal's structure and ground state.", "The crystal's structure is within 0.1 Å of space group Cm.", "The crystal's relaxation began in space group C2/m with 16 atoms in the primitive cell, and didn't keep that symmetry.", "The electrons with a U may settle in several states, and this is the lowest that a search found in this cell."]}, "run_times": {"this_property": ["r²SCAN+U single point with electric field gradients (32 atoms, 96 k-points, spin-polarised): 2.0 min on 16 vCPUs (AMD EPYC)."]}}